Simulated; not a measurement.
{"material": "amorphous Be₀.₆Ti₀.₄O₁.₄ on 4H-SiC", "family": "amorphous insulators on GaN and silicon carbide", "design": {"channel": "4H-SiC", "host": "Be", "guest": "Ti", "share": 0.4, "nitrogen": 0}, "what": "one periodic stack of amorphous Be₀.₆Ti₀.₄O₁.₄ and 4H-SiC(0001), with two interfaces", "formula": "Be29Ti19C120H24O79Si120", "method": "Quenched from the melt with the learned potential PET-MAD, and partly relaxed in r²SCAN with the channel's inner planes held. The barriers use this stack's line-up, HSE06 edges for the channel, and dielectric-dependent PBE0 edges for the vibrating glass. The channel is two mirrored halves, whose backs are capped with hydrogen and face each other across a gap.", "check_against_measurements": {"summary": "Barriers for holes were compared with 18 photoemission values from three groups, mostly of simple oxides on GaN. A change of insulator within one group's values was 0.63 eV off, against 1.03 eV for predicting no change, but among the metal oxides alone it was hardly better than predicting no change. Barriers for electrons failed the same check (1.6 eV off, no better than no change), and oxynitrides, the interface's own dipole and the other properties are unchecked.", "properties": {"barrier for holes": {"bar": "missed, with an error in a change of 0.63 eV, where 0.5 was allowed and predicting no change gives 1.03", "least_change_taken_as_resolved": "0.65 eV"}}, "failed": {"barrier for electrons": "an error in a change of 1.63 eV, against a bar of 0.50 and 1.60 for predicting no change"}}, "known_limit": "Against 12 measured cases on GaN and SiC, ten of this method's conduction edges were within about 0.8 eV, as often high as low. MgO's was about 3 eV too low, and that of an oxide of Al and Ti 1.5 eV too high. So a change in the barrier for electrons between insulators was no better than predicting none.", "caveats": ["By our own rule, a cell is partly crystallised if its cations' strongest Bragg peak is over half a perfect crystal's. Glassy ones have 0.15 to 0.4 of it, and some lie between.", "The hybrid's gaps of these glasses can miss those of real films by about 2 eV either way. Silica's is 9.9 eV against a measured 8.9 (Afanas'ev and Stesmans, 2000), and MgO's barriers on GaN are 2.3 eV for holes and 0.1 for electrons, against a measured 1.2 and 2.8 (Supardan and colleagues, 2019)."], "quench_ps": 13.8, "partly_crystallised": false, "strongest_bragg_peak_of_the_cations": 0.179, "barriers_ev": {"electrons": -0.178, "holes": 2.303}, "r2scan_gap_at_one_k_point_ev": 1.601, "largest_force_left_ev_angstrom": 0.123, "structure_from_learned_potential": {"lattice_angstrom": [[9.228, 5.328, 0.0], [-9.228, 5.328, 0.0], [0.0, 0.0, 43.992]], "sites_fractional": [["Si", 0.9965, 0.5091, 0.6241], ["Si", 0.1696, 0.8452, 0.6241], ["Si", 0.0004, 0.0012, 0.6206], ["Si", 0.1682, 0.3365, 0.6222], ["Si", 0.3274, 0.663, 0.6254], ["Si", 0.3371, 0.1772, 0.6227], ["Si", 0.5019, 0.5069, 0.6214], ["Si", 0.6675, 0.8373, 0.6215], ["Si", 0.4957, 0.0017, 0.6254], ["Si", 0.6653, 0.3399, 0.6244], ["Si", 0.8299, 0.6713, 0.6208], ["Si", 0.8394, 0.1684, 0.6249], ["C", 0.1661, 0.6735, 0.6104], ["C", 0.3351, 0.0076, 0.6086], ["C", 0.1669, 0.1698, 0.608], ["C", 0.3333, 0.5023, 0.6082], ["C", 0.4966, 0.8342, 0.6105], ["C", 0.5029, 0.3398, 0.6078], ["C", 0.6657, 0.6721, 0.6068], ["C", 0.834, 0.0036, 0.6077], ["C", 0.6686, 0.1699, 0.6121], ["C", 0.8306, 0.5028, 0.6082], ["C", 0.0006, 0.8346, 0.608], ["C", 0.9998, 0.3395, 0.6102], ["Si", 0.1667, 0.668, 0.5667], ["Si", 0.3338, 0.0012, 0.566], ["Si", 0.167, 0.1673, 0.5654], ["Si", 0.3333, 0.5005, 0.5656], ["Si", 0.4985, 0.8331, 0.5667], ["Si", 0.5007, 0.3342, 0.5655], ["Si", 0.6663, 0.6674, 0.5648], ["Si", 0.8333, 0.0009, 0.5653], ["Si", 0.6669, 0.1672, 0.5671], ["Si", 0.8326, 0.4999, 0.5657], ["Si", 0.0005, 0.8332, 0.5654], ["Si", 0.9995, 0.3345, 0.5664], ["C", 0.1667, 0.5, 0.5515], ["C", 0.3333, 0.8333, 0.5515], ["C", 0.1667, 1.0, 0.5515], ["C", 0.3333, 0.3333, 0.5515], ["C", 0.5, 0.6667, 0.5515], ["C", 0.5, 0.1667, 0.5515], ["C", 0.6667, 0.5, 0.5515], ["C", 0.8333, 0.8333, 0.5515], ["C", 0.6667, 1.0, 0.5515], ["C", 0.8333, 0.3333, 0.5515], ["C", 0.0, 0.6667, 0.5515], ["C", 0.0, 0.1667, 0.5515], ["Si", 0.1667, 0.5, 0.5085], ["Si", 0.3333, 0.8333, 0.5085], ["Si", 0.1667, 1.0, 0.5085], ["Si", 0.3333, 0.3333, 0.5085], ["Si", 0.5, 0.6667, 0.5085], ["Si", 0.5, 0.1667, 0.5085], ["Si", 0.6667, 0.5, 0.5085], ["Si", 0.8333, 0.8333, 0.5085], ["Si", 0.6667, 1.0, 0.5085], ["Si", 0.8333, 0.3333, 0.5085], ["Si", 0.0, 0.6667, 0.5085], ["Si", 0.0, 0.1667, 0.5085], ["C", 0.1667, 0.6667, 0.4941], ["C", 0.3333, 0.0, 0.4941], ["C", 0.1667, 0.1667, 0.4941], ["C", 0.3333, 0.5, 0.4941], ["C", 0.5, 0.8333, 0.4941], ["C", 0.5, 0.3333, 0.4941], ["C", 0.6667, 0.6667, 0.4941], ["C", 0.8333, 0.0, 0.4941], ["C", 0.6667, 0.1667, 0.4941], ["C", 0.8333, 0.5, 0.4941], ["C", 0.0, 0.8333, 0.4941], ["C", 0.0, 0.3333, 0.4941], ["Si", 0.1667, 0.6667, 0.4512], ["Si", 0.3333, 0.0, 0.4512], ["Si", 0.1667, 0.1667, 0.4512], ["Si", 0.3333, 0.5, 0.4512], ["Si", 0.5, 0.8333, 0.4512], ["Si", 0.5, 0.3333, 0.4512], ["Si", 0.6667, 0.6667, 0.4512], ["Si", 0.8333, 0.0, 0.4512], ["Si", 0.6667, 0.1667, 0.4512], ["Si", 0.8333, 0.5, 0.4512], ["Si", 0.0, 0.8333, 0.4512], ["Si", 0.0, 0.3333, 0.4512], ["C", 1.0, 0.5, 0.4371], ["C", 0.1667, 0.8333, 0.4371], ["C", 0.0, 0.0, 0.4371], ["C", 0.1667, 0.3333, 0.4371], ["C", 0.3333, 0.6667, 0.4371], ["C", 0.3333, 0.1667, 0.4371], ["C", 0.5, 0.5, 0.4371], ["C", 0.6667, 0.8333, 0.4371], ["C", 0.5, 1.0, 0.4371], ["C", 0.6667, 0.3333, 0.4371], ["C", 0.8333, 0.6667, 0.4371], ["C", 0.8333, 0.1667, 0.4371], ["Si", 1.0, 0.5, 0.394], ["Si", 0.1667, 0.8333, 0.394], ["Si", 0.0, 0.0, 0.394], ["Si", 0.1667, 0.3333, 0.394], ["Si", 0.3333, 0.6667, 0.394], ["Si", 0.3333, 0.1667, 0.394], ["Si", 0.5, 0.5, 0.394], ["Si", 0.6667, 0.8333, 0.394], ["Si", 0.5, 1.0, 0.394], ["Si", 0.6667, 0.3333, 0.394], ["Si", 0.8333, 0.6667, 0.394], ["Si", 0.8333, 0.1667, 0.394], ["C", 0.1667, 0.6667, 0.3797], ["C", 0.3333, 0.0, 0.3797], ["C", 0.1667, 0.1667, 0.3797], ["C", 0.3333, 0.5, 0.3797], ["C", 0.5, 0.8333, 0.3797], ["C", 0.5, 0.3333, 0.3797], ["C", 0.6667, 0.6667, 0.3797], ["C", 0.8333, 0.0, 0.3797], ["C", 0.6667, 0.1667, 0.3797], ["C", 0.8333, 0.5, 0.3797], ["C", 0.0, 0.8333, 0.3797], ["C", 0.0, 0.3333, 0.3797], ["H", 0.1667, 0.6667, 0.3553], ["H", 0.3333, 0.0, 0.3553], ["H", 0.1667, 0.1667, 0.3553], ["H", 0.3333, 0.5, 0.3553], ["H", 0.5, 0.8333, 0.3553], ["H", 0.5, 0.3333, 0.3553], ["H", 0.6667, 0.6667, 0.3553], ["H", 0.8333, 0.0, 0.3553], ["H", 0.6667, 0.1667, 0.3553], ["H", 0.8333, 0.5, 0.3553], ["H", 0.0, 0.8333, 0.3553], ["H", 0.0, 0.3333, 0.3553], ["Si", 0.9993, 0.5013, 1.0], ["Si", 0.1699, 0.8371, 0.0018], ["Si", 0.9996, 0.9992, 0.0005], ["Si", 0.1671, 0.3341, 0.0004], ["Si", 0.3317, 0.6658, 0.9996], ["Si", 0.3336, 0.1675, 0.0008], ["Si", 0.5016, 0.5006, 0.9999], ["Si", 0.6637, 0.8299, 0.0002], ["Si", 0.5014, 0.0009, 0.0003], ["Si", 0.6646, 0.3363, 0.9998], ["Si", 0.8418, 0.671, 0.9995], ["Si", 0.8371, 0.1668, 0.9992], ["C", 0.1668, 0.667, 0.0142], ["C", 0.3363, 0.0024, 0.0155], ["C", 0.166, 0.1671, 0.0143], ["C", 0.3346, 0.5009, 0.014], ["C", 0.4983, 0.8323, 0.0142], ["C", 0.4988, 0.3342, 0.0149], ["C", 0.671, 0.6666, 0.0138], ["C", 0.8315, 0.9983, 0.0141], ["C", 0.6695, 0.1692, 0.0129], ["C", 0.8338, 0.5015, 0.014], ["C", 0.0026, 0.8354, 0.0152], ["C", 0.0008, 0.3352, 0.0142], ["Si", 0.1669, 0.6666, 0.0572], ["Si", 0.334, 0.0005, 0.0577], ["Si", 0.1665, 0.1668, 0.0572], ["Si", 0.3336, 0.5002, 0.0571], ["Si", 0.4994, 0.833, 0.0571], ["Si", 0.4997, 0.3336, 0.0574], ["Si", 0.6678, 0.6666, 0.0569], ["Si", 0.8328, 0.9996, 0.057], ["Si", 0.6674, 0.1672, 0.0566], ["Si", 0.8333, 0.5003, 0.057], ["Si", 0.0001, 0.8336, 0.0576], ["Si", 0.9999, 0.3336, 0.0571], ["C", 0.1667, 0.5, 0.0714], ["C", 0.3333, 0.8333, 0.0714], ["C", 0.1667, 1.0, 0.0714], ["C", 0.3333, 0.3333, 0.0714], ["C", 0.5, 0.6667, 0.0714], ["C", 0.5, 0.1667, 0.0714], ["C", 0.6667, 0.5, 0.0714], ["C", 0.8333, 0.8333, 0.0714], ["C", 0.6667, 1.0, 0.0714], ["C", 0.8333, 0.3333, 0.0714], ["C", 0.0, 0.6667, 0.0714], ["C", 0.0, 0.1667, 0.0714], ["Si", 0.1667, 0.5, 0.1145], ["Si", 0.3333, 0.8333, 0.1145], ["Si", 0.1667, 1.0, 0.1145], ["Si", 0.3333, 0.3333, 0.1145], ["Si", 0.5, 0.6667, 0.1145], ["Si", 0.5, 0.1667, 0.1145], ["Si", 0.6667, 0.5, 0.1145], ["Si", 0.8333, 0.8333, 0.1145], ["Si", 0.6667, 1.0, 0.1145], ["Si", 0.8333, 0.3333, 0.1145], ["Si", 0.0, 0.6667, 0.1145], ["Si", 0.0, 0.1667, 0.1145], ["C", 0.1667, 0.6667, 0.1288], ["C", 0.3333, 0.0, 0.1288], ["C", 0.1667, 0.1667, 0.1288], ["C", 0.3333, 0.5, 0.1288], ["C", 0.5, 0.8333, 0.1288], ["C", 0.5, 0.3333, 0.1288], ["C", 0.6667, 0.6667, 0.1288], ["C", 0.8333, 0.0, 0.1288], ["C", 0.6667, 0.1667, 0.1288], ["C", 0.8333, 0.5, 0.1288], ["C", 0.0, 0.8333, 0.1288], ["C", 0.0, 0.3333, 0.1288], ["Si", 0.1667, 0.6667, 0.1717], ["Si", 0.3333, 0.0, 0.1717], ["Si", 0.1667, 0.1667, 0.1717], ["Si", 0.3333, 0.5, 0.1717], ["Si", 0.5, 0.8333, 0.1717], ["Si", 0.5, 0.3333, 0.1717], ["Si", 0.6667, 0.6667, 0.1717], ["Si", 0.8333, 0.0, 0.1717], ["Si", 0.6667, 0.1667, 0.1717], ["Si", 0.8333, 0.5, 0.1717], ["Si", 0.0, 0.8333, 0.1717], ["Si", 0.0, 0.3333, 0.1717], ["C", 1.0, 0.5, 0.1859], ["C", 0.1667, 0.8333, 0.1859], ["C", 0.0, 0.0, 0.1859], ["C", 0.1667, 0.3333, 0.1859], ["C", 0.3333, 0.6667, 0.1859], ["C", 0.3333, 0.1667, 0.1859], ["C", 0.5, 0.5, 0.1859], ["C", 0.6667, 0.8333, 0.1859], ["C", 0.5, 1.0, 0.1859], ["C", 0.6667, 0.3333, 0.1859], ["C", 0.8333, 0.6667, 0.1859], ["C", 0.8333, 0.1667, 0.1859], ["Si", 1.0, 0.5, 0.2289], ["Si", 0.1667, 0.8333, 0.2289], ["Si", 0.0, 0.0, 0.2289], ["Si", 0.1667, 0.3333, 0.2289], ["Si", 0.3333, 0.6667, 0.2289], ["Si", 0.3333, 0.1667, 0.2289], ["Si", 0.5, 0.5, 0.2289], ["Si", 0.6667, 0.8333, 0.2289], ["Si", 0.5, 1.0, 0.2289], ["Si", 0.6667, 0.3333, 0.2289], ["Si", 0.8333, 0.6667, 0.2289], ["Si", 0.8333, 0.1667, 0.2289], ["C", 0.1667, 0.6667, 0.2433], ["C", 0.3333, 0.0, 0.2433], ["C", 0.1667, 0.1667, 0.2433], ["C", 0.3333, 0.5, 0.2433], ["C", 0.5, 0.8333, 0.2433], ["C", 0.5, 0.3333, 0.2433], ["C", 0.6667, 0.6667, 0.2433], ["C", 0.8333, 0.0, 0.2433], ["C", 0.6667, 0.1667, 0.2433], ["C", 0.8333, 0.5, 0.2433], ["C", 0.0, 0.8333, 0.2433], ["C", 0.0, 0.3333, 0.2433], ["H", 0.1667, 0.6667, 0.2676], ["H", 0.3333, 0.0, 0.2676], ["H", 0.1667, 0.1667, 0.2676], ["H", 0.3333, 0.5, 0.2676], ["H", 0.5, 0.8333, 0.2676], ["H", 0.5, 0.3333, 0.2676], ["H", 0.6667, 0.6667, 0.2676], ["H", 0.8333, 0.0, 0.2676], ["H", 0.6667, 0.1667, 0.2676], ["H", 0.8333, 0.5, 0.2676], ["H", 0.0, 0.8333, 0.2676], ["H", 0.0, 0.3333, 0.2676], ["Ti", 0.0134, 0.1904, 0.9372], ["O", 0.6624, 0.6811, 0.7076], ["O", 0.5356, 0.2708, 0.7726], ["O", 0.2857, 0.9486, 0.9078], ["O", 0.3243, 0.6531, 0.9619], ["O", 0.4013, 0.8702, 0.8155], ["Ti", 0.9236, 0.2304, 0.7816], ["Be", 0.6675, 0.3774, 0.7041], ["O", 0.4757, 0.3199, 0.9084], ["Be", 0.7977, 0.4967, 0.8815], ["Be", 0.1098, 0.6843, 0.7515], ["O", 0.8701, 0.4115, 0.8666], ["Ti", 0.203, 0.7131, 0.8214], ["Ti", 0.6633, 0.202, 0.7571], ["O", 0.1419, 0.1543, 0.9118], ["O", 0.973, 0.1179, 0.8103], ["O", 0.7641, 0.7722, 0.7672], ["Be", 0.9717, 0.1149, 0.8457], ["Be", 0.5833, 0.4382, 0.7838], ["O", 0.8601, 0.1646, 0.9625], ["Be", 0.669, 0.5072, 0.8291], ["O", 0.0836, 0.3088, 0.7551], ["Be", 0.9295, 0.5862, 0.9391], ["Ti", 0.718, 0.0085, 0.8961], ["Be", 0.127, 0.8194, 0.9063], ["Ti", 0.1577, 0.5459, 0.9303], ["O", 0.0236, 0.0156, 0.8606], ["Ti", 0.4919, 0.5628, 0.7262], ["O", 0.9694, 0.8618, 0.8059], ["O", 0.5101, 0.4, 0.8186], ["O", 0.0036, 0.9915, 0.6573], ["Be", 0.2402, 0.4848, 0.6791], ["O", 0.7113, 0.5512, 0.8622], ["O", 0.3335, 0.1581, 0.9637], ["O", 0.7952, 0.5077, 0.9163], ["Be", 0.4826, 0.3571, 0.6723], ["O", 0.1675, 0.3362, 0.6592], ["Be", 0.5957, 0.7006, 0.7729], ["O", 0.4764, 0.9961, 0.662], ["O", 0.5566, 0.8561, 0.9114], ["O", 0.9075, 0.1825, 0.8669], ["O", 0.4966, 0.7309, 0.7473], ["O", 0.6855, 0.8353, 0.6588], ["O", 0.4902, 0.9977, 0.9631], ["O", 0.5184, 0.5167, 0.659], ["O", 0.6306, 0.2296, 0.7193], ["O", 0.2886, 0.6388, 0.8459], ["Ti", 0.1097, 0.9965, 0.69], ["Ti", 0.4243, 0.2008, 0.8183], ["Be", 0.9605, 0.99, 0.7902], ["O", 0.6522, 0.9716, 0.8538], ["Ti", 0.3028, 0.2505, 0.8868], ["O", 0.957, 0.6661, 0.7617], ["Ti", 0.1258, 0.9625, 0.8326], ["O", 0.8741, 0.0126, 0.913], ["Be", 0.3395, 0.9716, 0.6777], ["O", 0.9789, 0.0275, 0.7565], ["O", 0.2565, 0.0582, 0.8014], ["O", 0.5302, 0.5271, 0.7647], ["O", 0.0007, 0.5137, 0.9627], ["O", 0.7543, 0.0936, 0.7689], ["O", 0.968, 0.5229, 0.6609], ["O", 0.6099, 0.6202, 0.9128], ["O", 0.995, 0.991, 0.9634], ["Be", 0.01, 0.996, 0.8973], ["O", 0.2926, 0.3916, 0.8704], ["O", 0.1778, 0.8519, 0.9647], ["Be", 0.6718, 0.679, 0.6719], ["O", 0.8153, 0.5199, 0.7068], ["O", 0.8085, 0.6626, 0.658], ["O", 0.8604, 0.1466, 0.6621], ["O", 0.1847, 0.8832, 0.6612], ["Be", 0.9321, 0.4355, 0.8337], ["O", 0.8442, 0.3648, 0.7679], ["Ti", 0.408, 0.1925, 0.7333], ["O", 0.5043, 0.5052, 0.9626], ["Ti", 0.4372, 0.8372, 0.7724], ["O", 0.149, 0.8159, 0.8465], ["O", 0.0135, 0.561, 0.8122], ["O", 0.3543, 0.2078, 0.6592], ["Ti", 0.3366, 0.0031, 0.9454], ["O", 0.3193, 0.5895, 0.9077], ["O", 0.0808, 0.1466, 0.7043], ["Be", 0.1044, 0.1716, 0.7416], ["O", 0.9728, 0.8361, 0.7122], ["O", 0.0845, 0.6565, 0.9159], ["O", 0.6628, 0.3699, 0.662], ["O", 0.2689, 0.2084, 0.7473], ["O", 0.6531, 0.3531, 0.9634], ["O", 0.7164, 0.1786, 0.895], ["Be", 0.8891, 0.521, 0.7835], ["O", 0.8634, 0.2843, 0.8193], ["Be", 0.9407, 0.6588, 0.7229], ["Ti", 0.6088, 0.4489, 0.9335], ["Ti", 0.8349, 0.8766, 0.7311], ["O", 0.7567, 0.5459, 0.7984], ["O", 0.0055, 0.8569, 0.9119], ["O", 0.3015, 0.6283, 0.6613], ["Ti", 0.7268, 0.181, 0.8492], ["O", 0.023, 0.3554, 0.915], ["O", 0.8755, 0.6885, 0.9618], ["O", 0.5051, 0.3711, 0.709], ["Be", 0.1472, 0.4059, 0.7269], ["O", 0.3004, 0.0338, 0.707], ["O", 0.1563, 0.3277, 0.963], ["Ti", 0.507, 0.6957, 0.9336], ["O", 0.3034, 0.4843, 0.7127], ["O", 0.4783, 0.0074, 0.7577], ["O", 0.05, 0.3904, 0.6996], ["Be", 0.8663, 0.7203, 0.784], ["O", 0.3119, 0.1439, 0.8541], ["O", 0.234, 0.7202, 0.7746], ["O", 0.5721, 0.1758, 0.8324], ["O", 0.5202, 0.6563, 0.8613], ["O", 0.6373, 0.8059, 0.9637], ["O", 0.0864, 0.6463, 0.7181], ["Be", 0.8234, 0.5316, 0.6714], ["Be", 0.0234, 0.5192, 0.6949], ["Be", 0.3439, 0.5568, 0.8718], ["O", 0.7711, 0.9739, 0.7111], ["Be", 0.9598, 0.8482, 0.9453], ["O", 0.5589, 0.7687, 0.8012], ["Be", 0.6189, 0.6099, 0.8777], ["Be", 0.9057, 0.3037, 0.8888], ["Ti", 0.5029, 0.7906, 0.8374], ["Be", 0.0271, 0.2433, 0.6818], ["Be", 0.7667, 0.9864, 0.6771]]}, "structure_after_r2scan": {"lattice_angstrom": [[9.228, 5.328, 0.0], [-9.228, 5.328, 0.0], [0.0, 0.0, 43.992]], "sites_fractional": [["Si", 0.9964, 0.5052, 0.6241], ["Si", 0.1695, 0.8423, 0.6236], ["Si", 0.9998, 0.998, 0.6207], ["Si", 0.167, 0.3342, 0.6223], ["Si", 0.3295, 0.6619, 0.6249], ["Si", 0.3364, 0.174, 0.6224], ["Si", 0.5007, 0.5032, 0.621], ["Si", 0.6669, 0.8338, 0.6213], ["Si", 0.4955, 0.9989, 0.6251], ["Si", 0.665, 0.3359, 0.6238], ["Si", 0.8298, 0.668, 0.6209], ["Si", 0.8382, 0.1645, 0.6247], ["C", 0.1664, 0.6707, 0.6106], ["C", 0.3348, 0.0051, 0.6084], ["C", 0.1659, 0.1674, 0.6083], ["C", 0.3327, 0.4997, 0.6081], ["C", 0.4973, 0.8325, 0.6102], ["C", 0.5025, 0.337, 0.6076], ["C", 0.6653, 0.6688, 0.6069], ["C", 0.8336, 0.0004, 0.6077], ["C", 0.6683, 0.1671, 0.612], ["C", 0.8308, 0.5003, 0.6082], ["C", 0.9999, 0.8319, 0.608], ["C", 0.999, 0.3365, 0.6102], ["Si", 0.1667, 0.6676, 0.5667], ["Si", 0.3336, 0.0008, 0.5659], ["Si", 0.1668, 0.1668, 0.5655], ["Si", 0.3332, 0.5, 0.5656], ["Si", 0.4988, 0.8328, 0.5665], ["Si", 0.5007, 0.3338, 0.5653], ["Si", 0.6661, 0.6668, 0.5648], ["Si", 0.8332, 0.0003, 0.5653], ["Si", 0.667, 0.1667, 0.567], ["Si", 0.8326, 0.4996, 0.5656], ["Si", 0.0003, 0.8327, 0.5654], ["Si", 0.9993, 0.3339, 0.5664], ["C", 0.1667, 0.5, 0.5515], ["C", 0.3333, 0.8333, 0.5515], ["C", 0.1667, 1.0, 0.5515], ["C", 0.3333, 0.3333, 0.5515], ["C", 0.5, 0.6667, 0.5515], ["C", 0.5, 0.1667, 0.5515], ["C", 0.6667, 0.5, 0.5515], ["C", 0.8333, 0.8333, 0.5515], ["C", 0.6667, 1.0, 0.5515], ["C", 0.8333, 0.3333, 0.5515], ["C", 0.0, 0.6667, 0.5515], ["C", 0.0, 0.1667, 0.5515], ["Si", 0.1667, 0.5, 0.5085], ["Si", 0.3333, 0.8333, 0.5085], ["Si", 0.1667, 1.0, 0.5085], ["Si", 0.3333, 0.3333, 0.5085], ["Si", 0.5, 0.6667, 0.5085], ["Si", 0.5, 0.1667, 0.5085], ["Si", 0.6667, 0.5, 0.5085], ["Si", 0.8333, 0.8333, 0.5085], ["Si", 0.6667, 1.0, 0.5085], ["Si", 0.8333, 0.3333, 0.5085], ["Si", 0.0, 0.6667, 0.5085], ["Si", 0.0, 0.1667, 0.5085], ["C", 0.1667, 0.6667, 0.4941], ["C", 0.3333, 0.0, 0.4941], ["C", 0.1667, 0.1667, 0.4941], ["C", 0.3333, 0.5, 0.4941], ["C", 0.5, 0.8333, 0.4941], ["C", 0.5, 0.3333, 0.4941], ["C", 0.6667, 0.6667, 0.4941], ["C", 0.8333, 0.0, 0.4941], ["C", 0.6667, 0.1667, 0.4941], ["C", 0.8333, 0.5, 0.4941], ["C", 0.0, 0.8333, 0.4941], ["C", 0.0, 0.3333, 0.4941], ["Si", 0.1667, 0.6667, 0.4512], ["Si", 0.3333, 0.0, 0.4512], ["Si", 0.1667, 0.1667, 0.4512], ["Si", 0.3333, 0.5, 0.4512], ["Si", 0.5, 0.8333, 0.4512], ["Si", 0.5, 0.3333, 0.4512], ["Si", 0.6667, 0.6667, 0.4512], ["Si", 0.8333, 0.0, 0.4512], ["Si", 0.6667, 0.1667, 0.4512], ["Si", 0.8333, 0.5, 0.4512], ["Si", 0.0, 0.8333, 0.4512], ["Si", 0.0, 0.3333, 0.4512], ["C", 1.0, 0.5, 0.4371], ["C", 0.1667, 0.8333, 0.4371], ["C", 0.0, 0.0, 0.4371], ["C", 0.1667, 0.3333, 0.4371], ["C", 0.3333, 0.6667, 0.4371], ["C", 0.3333, 0.1667, 0.4371], ["C", 0.5, 0.5, 0.4371], ["C", 0.6667, 0.8333, 0.4371], ["C", 0.5, 1.0, 0.4371], ["C", 0.6667, 0.3333, 0.4371], ["C", 0.8333, 0.6667, 0.4371], ["C", 0.8333, 0.1667, 0.4371], ["Si", 1.0, 0.5, 0.394], ["Si", 0.1667, 0.8333, 0.394], ["Si", 0.0, 0.0, 0.394], ["Si", 0.1667, 0.3333, 0.394], ["Si", 0.3333, 0.6667, 0.394], ["Si", 0.3333, 0.1667, 0.394], ["Si", 0.5, 0.5, 0.394], ["Si", 0.6667, 0.8333, 0.394], ["Si", 0.5, 1.0, 0.394], ["Si", 0.6667, 0.3333, 0.394], ["Si", 0.8333, 0.6667, 0.394], ["Si", 0.8333, 0.1667, 0.394], ["C", 0.1667, 0.6667, 0.3797], ["C", 0.3333, 0.0, 0.3797], ["C", 0.1667, 0.1667, 0.3797], ["C", 0.3333, 0.5, 0.3797], ["C", 0.5, 0.8333, 0.3797], ["C", 0.5, 0.3333, 0.3797], ["C", 0.6667, 0.6667, 0.3797], ["C", 0.8333, 0.0, 0.3797], ["C", 0.6667, 0.1667, 0.3797], ["C", 0.8333, 0.5, 0.3797], ["C", 0.0, 0.8333, 0.3797], ["C", 0.0, 0.3333, 0.3797], ["H", 0.1667, 0.6667, 0.3553], ["H", 0.3333, 0.0, 0.3553], ["H", 0.1667, 0.1667, 0.3553], ["H", 0.3333, 0.5, 0.3553], ["H", 0.5, 0.8333, 0.3553], ["H", 0.5, 0.3333, 0.3553], ["H", 0.6667, 0.6667, 0.3553], ["H", 0.8333, 0.0, 0.3553], ["H", 0.6667, 0.1667, 0.3553], ["H", 0.8333, 0.5, 0.3553], ["H", 0.0, 0.8333, 0.3553], ["H", 0.0, 0.3333, 0.3553], ["Si", 0.9981, 0.4978, 0.0001], ["Si", 0.1688, 0.8345, 0.0017], ["Si", 0.9987, 0.9966, 0.0007], ["Si", 0.1663, 0.3318, 0.0003], ["Si", 0.331, 0.6629, 0.9996], ["Si", 0.3332, 0.1655, 0.0006], ["Si", 0.5011, 0.4982, 0.9999], ["Si", 0.6628, 0.8272, 0.0], ["Si", 0.5009, 0.9983, 0.0002], ["Si", 0.6642, 0.3337, 0.0001], ["Si", 0.8407, 0.6677, 0.9996], ["Si", 0.8361, 0.1638, 0.9992], ["C", 0.1661, 0.6649, 0.014], ["C", 0.3356, 0.0002, 0.0153], ["C", 0.1655, 0.1652, 0.0141], ["C", 0.334, 0.4985, 0.0138], ["C", 0.4979, 0.8302, 0.014], ["C", 0.4982, 0.3321, 0.0148], ["C", 0.6702, 0.6644, 0.0136], ["C", 0.8306, 0.9956, 0.014], ["C", 0.669, 0.1668, 0.0127], ["C", 0.8332, 0.4988, 0.0141], ["C", 0.0018, 0.8331, 0.0151], ["C", 0.0001, 0.3325, 0.0141], ["Si", 0.1667, 0.6663, 0.0571], ["Si", 0.3339, 0.0002, 0.0576], ["Si", 0.1665, 0.1664, 0.0572], ["Si", 0.3334, 0.4996, 0.057], ["Si", 0.4992, 0.8326, 0.0571], ["Si", 0.4994, 0.3332, 0.0573], ["Si", 0.6677, 0.6661, 0.0569], ["Si", 0.8325, 0.999, 0.057], ["Si", 0.6673, 0.1668, 0.0566], ["Si", 0.8332, 0.4999, 0.0571], ["Si", 1.0, 0.8332, 0.0576], ["Si", 0.9998, 0.3331, 0.0571], ["C", 0.1667, 0.5, 0.0714], ["C", 0.3333, 0.8333, 0.0714], ["C", 0.1667, 1.0, 0.0714], ["C", 0.3333, 0.3333, 0.0714], ["C", 0.5, 0.6667, 0.0714], ["C", 0.5, 0.1667, 0.0714], ["C", 0.6667, 0.5, 0.0714], ["C", 0.8333, 0.8333, 0.0714], ["C", 0.6667, 1.0, 0.0714], ["C", 0.8333, 0.3333, 0.0714], ["C", 0.0, 0.6667, 0.0714], ["C", 0.0, 0.1667, 0.0714], ["Si", 0.1667, 0.5, 0.1145], ["Si", 0.3333, 0.8333, 0.1145], ["Si", 0.1667, 1.0, 0.1145], ["Si", 0.3333, 0.3333, 0.1145], ["Si", 0.5, 0.6667, 0.1145], ["Si", 0.5, 0.1667, 0.1145], ["Si", 0.6667, 0.5, 0.1145], ["Si", 0.8333, 0.8333, 0.1145], ["Si", 0.6667, 1.0, 0.1145], ["Si", 0.8333, 0.3333, 0.1145], ["Si", 0.0, 0.6667, 0.1145], ["Si", 0.0, 0.1667, 0.1145], ["C", 0.1667, 0.6667, 0.1288], ["C", 0.3333, 0.0, 0.1288], ["C", 0.1667, 0.1667, 0.1288], ["C", 0.3333, 0.5, 0.1288], ["C", 0.5, 0.8333, 0.1288], ["C", 0.5, 0.3333, 0.1288], ["C", 0.6667, 0.6667, 0.1288], ["C", 0.8333, 0.0, 0.1288], ["C", 0.6667, 0.1667, 0.1288], ["C", 0.8333, 0.5, 0.1288], ["C", 0.0, 0.8333, 0.1288], ["C", 0.0, 0.3333, 0.1288], ["Si", 0.1667, 0.6667, 0.1717], ["Si", 0.3333, 0.0, 0.1717], ["Si", 0.1667, 0.1667, 0.1717], ["Si", 0.3333, 0.5, 0.1717], ["Si", 0.5, 0.8333, 0.1717], ["Si", 0.5, 0.3333, 0.1717], ["Si", 0.6667, 0.6667, 0.1717], ["Si", 0.8333, 0.0, 0.1717], ["Si", 0.6667, 0.1667, 0.1717], ["Si", 0.8333, 0.5, 0.1717], ["Si", 0.0, 0.8333, 0.1717], ["Si", 0.0, 0.3333, 0.1717], ["C", 1.0, 0.5, 0.1859], ["C", 0.1667, 0.8333, 0.1859], ["C", 0.0, 0.0, 0.1859], ["C", 0.1667, 0.3333, 0.1859], ["C", 0.3333, 0.6667, 0.1859], ["C", 0.3333, 0.1667, 0.1859], ["C", 0.5, 0.5, 0.1859], ["C", 0.6667, 0.8333, 0.1859], ["C", 0.5, 1.0, 0.1859], ["C", 0.6667, 0.3333, 0.1859], ["C", 0.8333, 0.6667, 0.1859], ["C", 0.8333, 0.1667, 0.1859], ["Si", 1.0, 0.5, 0.2289], ["Si", 0.1667, 0.8333, 0.2289], ["Si", 0.0, 0.0, 0.2289], ["Si", 0.1667, 0.3333, 0.2289], ["Si", 0.3333, 0.6667, 0.2289], ["Si", 0.3333, 0.1667, 0.2289], ["Si", 0.5, 0.5, 0.2289], ["Si", 0.6667, 0.8333, 0.2289], ["Si", 0.5, 1.0, 0.2289], ["Si", 0.6667, 0.3333, 0.2289], ["Si", 0.8333, 0.6667, 0.2289], ["Si", 0.8333, 0.1667, 0.2289], ["C", 0.1667, 0.6667, 0.2433], ["C", 0.3333, 0.0, 0.2433], ["C", 0.1667, 0.1667, 0.2433], ["C", 0.3333, 0.5, 0.2433], ["C", 0.5, 0.8333, 0.2433], ["C", 0.5, 0.3333, 0.2433], ["C", 0.6667, 0.6667, 0.2433], ["C", 0.8333, 0.0, 0.2433], ["C", 0.6667, 0.1667, 0.2433], ["C", 0.8333, 0.5, 0.2433], ["C", 0.0, 0.8333, 0.2433], ["C", 0.0, 0.3333, 0.2433], ["H", 0.1667, 0.6667, 0.2676], ["H", 0.3333, 0.0, 0.2676], ["H", 0.1667, 0.1667, 0.2676], ["H", 0.3333, 0.5, 0.2676], ["H", 0.5, 0.8333, 0.2676], ["H", 0.5, 0.3333, 0.2676], ["H", 0.6667, 0.6667, 0.2676], ["H", 0.8333, 0.0, 0.2676], ["H", 0.6667, 0.1667, 0.2676], ["H", 0.8333, 0.5, 0.2676], ["H", 0.0, 0.8333, 0.2676], ["H", 0.0, 0.3333, 0.2676], ["Ti", 0.0118, 0.1786, 0.9382], ["O", 0.658, 0.6687, 0.7075], ["O", 0.5329, 0.2531, 0.7717], ["O", 0.2873, 0.9415, 0.908], ["O", 0.3235, 0.6466, 0.9618], ["O", 0.3967, 0.8482, 0.8162], ["Ti", 0.9248, 0.2209, 0.7817], ["Be", 0.6679, 0.3627, 0.7033], ["O", 0.4765, 0.309, 0.9082], ["Be", 0.7983, 0.4844, 0.8816], ["Be", 0.1074, 0.6689, 0.7519], ["O", 0.867, 0.3959, 0.8668], ["Ti", 0.1992, 0.6921, 0.8219], ["Ti", 0.6609, 0.1831, 0.7565], ["O", 0.1399, 0.1429, 0.9118], ["O", 0.9726, 0.1047, 0.8103], ["O", 0.7618, 0.7567, 0.7673], ["Be", 0.9702, 0.1005, 0.8457], ["Be", 0.58, 0.4186, 0.7839], ["O", 0.859, 0.1579, 0.9624], ["Be", 0.6657, 0.4899, 0.8291], ["O", 0.0843, 0.2963, 0.7551], ["Be", 0.9289, 0.5762, 0.9394], ["Ti", 0.713, 0.9898, 0.8966], ["Be", 0.1293, 0.8095, 0.9082], ["Ti", 0.1555, 0.5297, 0.931], ["O", 0.0208, 0.0006, 0.8608], ["Ti", 0.4898, 0.5478, 0.7261], ["O", 0.9662, 0.8471, 0.8059], ["O", 0.5083, 0.3798, 0.8184], ["O", 0.0001, 0.9843, 0.6576], ["Be", 0.2634, 0.4869, 0.6772], ["O", 0.7099, 0.5362, 0.8621], ["O", 0.3337, 0.1561, 0.9634], ["O", 0.7956, 0.4979, 0.9162], ["Be", 0.4858, 0.3507, 0.6715], ["O", 0.1673, 0.337, 0.6595], ["Be", 0.5937, 0.6803, 0.7732], ["O", 0.4756, 0.9921, 0.6616], ["O", 0.5506, 0.8357, 0.9104], ["O", 0.9052, 0.1688, 0.8664], ["O", 0.4946, 0.7121, 0.7478], ["O", 0.6844, 0.8284, 0.6586], ["O", 0.4899, 0.9936, 0.9629], ["O", 0.5153, 0.5096, 0.6589], ["O", 0.6286, 0.2144, 0.7188], ["O", 0.2844, 0.6183, 0.8468], ["Ti", 0.1065, 0.9864, 0.6898], ["Ti", 0.4203, 0.1799, 0.8185], ["Be", 0.9617, 0.978, 0.7902], ["O", 0.6516, 0.953, 0.8538], ["Ti", 0.3018, 0.2336, 0.8871], ["O", 0.9542, 0.6504, 0.7619], ["Ti", 0.1221, 0.9452, 0.8328], ["O", 0.8724, 0.9997, 0.913], ["Be", 0.3393, 0.968, 0.6772], ["O", 0.9826, 0.012, 0.7564], ["O", 0.2535, 0.0373, 0.8012], ["O", 0.5306, 0.5095, 0.7645], ["O", 0.9974, 0.5036, 0.9627], ["O", 0.7625, 0.0824, 0.7673], ["O", 0.9668, 0.5147, 0.6609], ["O", 0.6115, 0.6097, 0.9129], ["O", 0.9953, 0.9876, 0.9633], ["Be", 0.009, 0.984, 0.8976], ["O", 0.2898, 0.3722, 0.8698], ["O", 0.1761, 0.8487, 0.9643], ["Be", 0.6688, 0.6709, 0.6717], ["O", 0.8147, 0.5066, 0.7066], ["O", 0.8061, 0.6547, 0.6581], ["O", 0.8597, 0.1397, 0.6619], ["O", 0.184, 0.8799, 0.6609], ["Be", 0.9266, 0.4168, 0.834], ["O", 0.8409, 0.349, 0.7678], ["Ti", 0.4077, 0.1872, 0.733], ["O", 0.5037, 0.5018, 0.9623], ["Ti", 0.4341, 0.8139, 0.7735], ["O", 0.1441, 0.7968, 0.8458], ["O", 0.0097, 0.5403, 0.812], ["O", 0.355, 0.2032, 0.659], ["Ti", 0.3365, 0.9998, 0.9456], ["O", 0.3166, 0.5682, 0.9085], ["O", 0.0813, 0.1386, 0.7043], ["Be", 0.1034, 0.1593, 0.7416], ["O", 0.9704, 0.822, 0.7118], ["O", 0.0872, 0.6455, 0.9163], ["O", 0.661, 0.3633, 0.6618], ["O", 0.2695, 0.2023, 0.7476], ["O", 0.6522, 0.3482, 0.9636], ["O", 0.7102, 0.1596, 0.8945], ["Be", 0.8852, 0.5041, 0.7837], ["O", 0.8552, 0.2662, 0.8193], ["Be", 0.9397, 0.6444, 0.7231], ["Ti", 0.6088, 0.4411, 0.9335], ["Ti", 0.8357, 0.8639, 0.7313], ["O", 0.7539, 0.5289, 0.7986], ["O", 0.0072, 0.8473, 0.9126], ["O", 0.313, 0.6301, 0.661], ["Ti", 0.7219, 0.1605, 0.8493], ["O", 0.0195, 0.3406, 0.9146], ["O", 0.8748, 0.6822, 0.9618], ["O", 0.5064, 0.3615, 0.7084], ["Be", 0.1419, 0.3917, 0.7262], ["O", 0.2995, 0.0275, 0.707], ["O", 0.1553, 0.3252, 0.9626], ["Ti", 0.504, 0.6798, 0.935], ["O", 0.3009, 0.4727, 0.7118], ["O", 0.4859, 0.9872, 0.7592], ["O", 0.0325, 0.3704, 0.7016], ["Be", 0.8635, 0.7052, 0.7842], ["O", 0.3086, 0.1258, 0.8539], ["O", 0.23, 0.6999, 0.7751], ["O", 0.5664, 0.15, 0.8312], ["O", 0.5158, 0.6359, 0.8616], ["O", 0.637, 0.8008, 0.9634], ["O", 0.0847, 0.6338, 0.7183], ["Be", 0.8224, 0.5238, 0.6712], ["Be", 0.0158, 0.5032, 0.6955], ["Be", 0.3411, 0.5371, 0.8726], ["O", 0.7749, 0.9616, 0.7106], ["Be", 0.9616, 0.8418, 0.9461], ["O", 0.5535, 0.7464, 0.8017], ["Be", 0.6194, 0.5961, 0.878], ["Be", 0.9026, 0.288, 0.8885], ["Ti", 0.4987, 0.7708, 0.8382], ["Be", 0.0249, 0.239, 0.6822], ["Be", 0.7694, 0.9789, 0.6767]]}, "definitions": "The barrier for holes is the channel's valence edge less the insulator's, and that for electrons is the insulator's conduction edge less the channel's. By our own rule, the glass's valence edge passes over one filled level for every 20 anions, which in oxides usually puts it 0.2 to 0.7 eV under the highest, and with nitrogen can put it further. Its conduction edge passes over up to as many empty levels that are spread over fewer than ten atoms.", "run_times": ["r²SCAN and HSE06 on the channel's crystal (8 atoms): 8 s on 16 vCPUs (Intel Xeon).", "melt, quench and vibrations of the glass with PET-MAD, 6 runs (120 atoms): 2,439 to 3,404 s each on 4 vCPUs (AMD EPYC).", "r²SCAN relaxation of the glass in the DFT code, 6 runs (120 atoms): 126 to 853 s each on 16 vCPUs (AMD EPYC, Intel Xeon).", "levels of the glass in the DFT code, once with HSE06 and twice with dielectric-dependent PBE0, 6 runs (120 atoms): 189 to 798 s each on 16 vCPUs (AMD EPYC, Intel Xeon).", "melt and quench of the insulator on the channel with PET-MAD, 10 runs (295 atoms): 785 to 1,847 s each on 16 vCPUs (AMD EPYC, Intel Xeon).", "r²SCAN relaxation of the stack in the DFT code, 10 runs (391 atoms): 169 to 336 s each on 16 vCPUs (AMD EPYC, Intel Xeon)."]}